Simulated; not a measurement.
{"formula": "CsBrF6", "space_group": "R-3", "property": "effective masses", "method": {"name": "r²SCAN without spin–orbit coupling or phonons, as the bare bands' conductivity masses, averaged over each edge's carriers at 300 K", "program": "The DFT code and BoltzTraP2 26.3.1"}, "notes": ["A carrier's mass is the harmonic mean over directions.", "The distance to the next band is the least at one k-point, among the states within 0.1 eV of the edge.", "Coordinates of k are in the reciprocal axes of the conventional cell.", "The remaining notes are on the crystal's structure and ground state.", "The gap of a halide in r²SCAN is typically 25 to 35% too narrow, by our tests."], "caution": "Some of these results are doubtful; see the notes after them.", "structure": {"cell": {"a": 7.886, "c": 8.006}, "sites": [["Cs", "3a", 0, 0, 0], ["Br", "3b", 0, 0, 0.5], ["F", "18f", 0.0521, 0.2139, 0.6377]], "relaxed_in": "r²SCAN", "starting_structure": "a measured one from the Crystallography Open Database"}, "values": {"electron_mass_mₑ": 7.1, "electron_masses_by_direction_mₑ": {"in the ab plane": 7.3, "along c": 6.8}, "electron_density_of_states_mass_mₑ": 14, "effective_density_of_conduction_states_at_300_K_per_cm3": 1.2e+21, "conduction_bottom_at": "zone-boundary point k = (0.5, 0, 0.5)", "distance_to_the_next_conduction_band_eV": 0.0, "hole_mass_mₑ": 14, "hole_masses_by_direction_mₑ": {"in the ab plane": 12, "along c": 22}, "hole_density_of_states_mass_mₑ": 19, "effective_density_of_valence_states_at_300_K_per_cm3": 2.1e+21, "valence_top_at": "zone-boundary point k = (0.5, 0, 0.5)", "distance_to_the_next_valence_band_eV": 1.52}, "ground_state": {"method": "r²SCAN", "program": "dft", "energy_above_hull_meV_per_atom": 0, "magnetic_order": "none"}, "notes_on_the_results": {"on_the_method": {"known_error": "We have no test on bands as narrow as its electrons' and holes', whose masses depend strongly on the functional, and whose real carriers often hop as small polarons."}}, "run_times": {"this_property": ["r²SCAN single point with band energies (8 atoms, 81 k-points, bands at 78 k-points): 9 s on 4 vCPUs (AMD EPYC).", "r²SCAN single point with band energies, 3 runs (8 atoms, 81 k-points): from 8 s to 13 s (both of those: bands at 320 k-points) on 16 vCPUs, summing to 30 s.", "BoltzTraP2, band interpolation and Boltzmann transport (8 atoms, 4 bands, 340 irreducible k-points): 4 s on 4 vCPUs (AMD EPYC).", "Together these used 8.9 vCPU-minutes."]}}